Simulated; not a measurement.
{"formula": "Gd2Ru2O7", "space_group": "Fd-3m", "property": "band gap and magnetic moments under pressure", "method": {"name": "r²SCAN, from cells of slightly less and more volume with the shape and atoms relaxed, at 0 K", "program": "dft", "known_error": "In our tests of r²SCAN on nine mostly stiff crystals without moments, the gap's dE/d ln V was on average 1.0 eV from the measured one and its dE/dP 7 meV per GPa, though a soft crystal's error per GPa can be many times that, and those tests say nothing of a magnet's slopes."}, "notes": ["The remaining notes are on the crystal's structure and ground state.", "r²SCAN can choose the wrong magnetic order, or give one to a crystal that really has none."], "caution": "Some of these results are doubtful; see the notes after them.", "structure": {"origin_choice": 2, "cell": {"a": 10.233}, "sites": [["Gd", "16c", 0, 0, 0], ["Ru", "16d", 0.5, 0.5, 0.5], ["O", "8a", 0.125, 0.125, 0.125], ["O", "48f", 0.416, 0.125, 0.125]], "relaxed_in": "r²SCAN", "starting_structure": "a calculated one from the Materials Project"}, "values": {"gap_slope_with_pressure_meV_per_GPa": -3.3, "gap_slope_with_log_volume_eV": 0.68, "least_direct_gap_slope_with_log_volume_eV": 0.2, "log_moment_slope_with_log_volume": 0.11, "hydrostatic_bulk_modulus_GPa": 206}, "ground_state": {"method": "r²SCAN", "program": "dft", "energy_above_hull_meV_per_atom": 0, "band_gap_eV": 0.13, "magnetic_order": "antiferromagnetic", "kind_of_order_is_decided_in_this_method": false}, "notes_on_the_results": {"notes": ["With 1% less and more volume (steps of 0.01 in ln V), and the shape and atoms relaxed, in the same magnetic order, the pressure changes by +2.10 and −2.01 GPa, which is a bulk modulus of 206 GPa.", "The r²SCAN gap changes by −7 meV when squeezed and by +7 meV when stretched, so dE/d ln V is 0.68 eV and dE/dP is −3.3 meV per GPa.", "The least direct gap changes by −2 meV when squeezed and by +2 meV when stretched, so its dE/d ln V is 0.20 eV and its dE/dP is −1.0 meV per GPa.", "The integral of the spin density's size, which is 1.60 μB per atom, changes by −0.11% when squeezed and by +0.10% when stretched, so d ln m/d ln V is 0.11.", "A slope of under 1 eV in the volume is within the method's error, so even its sign is unsure.", "The remaining notes are on the crystal's structure and ground state.", "The magnetic order is undecided, since the states that were compared may fill their orbitals differently.", "In its magnetic order, a distortion shifts atoms by up to 0.02 Å, which is averaged out in the structure that is given.", "Without a U, the gap in r²SCAN of a compound with moments on an open d shell can be several times too narrow.", "The ground state leaves out spin–orbit coupling, which is strong on Ru, and can change or remove the moments, and with them the order and any gap."]}, "run_times": {"this_property": ["r²SCAN relaxation in a fixed cell, 5 runs (44 atoms, 72 k-points, spin-polarised): from 2.5 min (2 steps) to 13 min (5 steps) on 16 vCPUs (AMD EPYC), summing to 34 min.", "r²SCAN single point with band energies, 3 runs (44 atoms, 72 k-points, bands at 48 k-points, spin-polarised): 6.4 to 9.5 min each on 16 vCPUs, summing to 24 min.", "Together these used 16 vCPU-hours."]}}